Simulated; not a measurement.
{"formula": "La2MgAl2", "space_group": "Cmmm", "property": "optical response and colour of a metal", "method": {"name": "r²SCAN", "program": "dft", "known_error": "In our tests on 21 metals, its reflectance near 633 nm missed the measured one by 4 percentage points in the median, but by 19 to 28 in copper, TiN and AuAl₂, and in an earlier test by 38 in VN."}, "notes": ["The spectrum is that of independent particles, without local fields or spin–orbit coupling. The free electrons' damping isn't calculated, but taken as 0.1 eV. The transitions between bands are smeared by 0.1 eV, and their lifetimes, which would smooth peaks and dips, are left out.", "A reflectance is a flat surface's at normal incidence, and the colour is that of its mirror reflection in daylight. They and ε are means over polarisations. The film is free-standing and has that mean ε, and the sunlight is AM1.5G. The sphere is far smaller than the wavelength, and a value for a range is a mean over photon energy.", "These are the figures of the magnetic order that is given, and can change much with that order. The plasma energy and colour can be far off if the moments are false. r²SCAN misplaces the f levels of La, so the transitions from or to them are unreliable.", "The lowest plasmon is taken as the first energy at which ε₁ rises through zero with an ε₂ under 2, or under 5 if that zero is sharp. The strongest peak of energy loss can lie far higher. Over 8 eV ε₁ often grazes zero, so the plasmon can be many eV wide, and another zero could have counted. Its energy hasn't been tested against measurement."], "caution": "The crystal's structure or ground state is in some doubt; see the notes after the results.", "values": {"unscreened_plasma_energy_of_free_electrons_eV": 3.01, "least_unscreened_plasma_energy_over_polarisations_eV": 2.67, "polarisation_of_plasmon_and_onset": "along c", "lowest_plasmon_eV": 12.24, "interband_onset_eV": null, "reflectance_percent": {"450 nm": 55, "550 nm": 57, "633 nm": 58, "650 nm": 58}, "permittivity_at_633_nm": {"ε1": -2.4, "ε2": 22}, "interband_ε2": {"0.5 eV": 29, "0.75 eV": 25, "1 eV": 31, "1.25 eV": 26, "1.5 eV": 28, "2 eV": 21, "3 eV": 11, "5 eV": 7.0}, "plasmonic_quality_−ε1/ε2_at_633_nm": 0.11, "colour_CIELAB": {"L*": 80, "a*": -1, "b*": 2, "C*": 2}, "sunlight_absorbed_by_an_opaque_piece_percent": 43, "daylight_through_a_10_nm_film_percent": 23, "width_of_hyperbolic_range_eV": 0.0, "absorption_of_a_small_sphere_in_water_um2_per_um3": {"400 to 700 nm": 19, "700 to 1350 nm": 4.7}, "mean_interband_ε2_from_800_to_2500_nm": 27}, "structure": {"cell": {"a": 4.568, "b": 15.619, "c": 3.897}, "sites": [["La", "4i", 0, 0.1243, 0], ["Mg", "2c", 0.5, 0, 0.5], ["Al", "4j", 0, 0.2951, 0.5]], "relaxed_in": "r²SCAN", "starting_structure": "a calculated one from the Alexandria database"}, "ground_state": {"method": "r²SCAN", "program": "dft", "energy_above_hull_meV_per_atom": 64, "magnetic_order": "ferromagnetic", "kind_of_order_is_decided_in_this_method": false}, "notes_on_the_results": {"notes": ["The free electrons' plasma energy is 3.01 eV (2.8 along a, 2.7 along b and 3.5 along c). The plasmon is given for light polarised along c, where the crystal conducts best. That polarisation's ε₁ first rises through zero at 0.63 eV, but with an ε₂ of 26 that is too damped to count as a plasmon. The lowest zero that is sharp, or has little loss, is the plasmon at 12.24 eV.", "Up to 8 eV, the mean ε₂ of the transitions between bands has a local peak of 31 at 1.0 eV. For light polarised along c, the ε₂ of the transitions between bands is already over 1 at 0.3 eV, the lowest energy that is looked at, so no onset is given. A clear window, in which it stays under 1 just above the plasmon, is looked for only where the plasmon lies under 5 eV.", "At 633 nm, by axis, ε is −2.7 + 23i along a, 0.74 + 23i along b and −5.3 + 19i along c. Depending on the polarisation, it reflects 58% along a, 56% along b and 59% along c, a contrast of 3 points.", "The absorption of a small sphere of it in water has no strong, clear peak between 0.5 and 5 eV, but rises to 75 μm² per μm³ by 5 eV. The sphere's plasmon needs ε₁ near −3.5 and a small ε₂.", "From 1.04 eV to 2.00 eV, ε₁ is negative for one polarisation and positive for another, and that is the widest of several such stretches. But to count as hyperbolic it has to be larger in size than ε₂ in both, and no such range is 0.05 eV wide. Within that stretch it comes nearest at 1.66 eV, where ε is 0.16 + 27i along a, 4.6 + 26i along b and −4.6 + 27i along c.", "The remaining notes are on the crystal's structure and ground state.", "The magnetic order is undecided, since the lowest states are too close to rank with confidence. DFT often gives a metal weak moments that the real one lacks, so this one's may not be real."]}, "run_times": {"this_property": ["r²SCAN single point with independent-particle optics (5 atoms, 640 k-points, 320-point k-mesh for the optics, 83 bands, k·p interpolation between the k-points, spin-polarised): 1.9 min on 4 vCPUs (AMD EPYC)."]}}